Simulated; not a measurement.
{"formula": "La2Pt4CuAs3", "space_group": "P-4m2", "property": "Bader charges", "method": {"name": "r²SCAN, with Bader's analysis of the density", "program": "our DFT code", "known_error": "In our tests on over 100 crystals, our DFT code's and VASP's mean charges of an element differed by 0.01 e in the median, and by about 0.3 e at most, in perchlorates, where our DFT code's match a calculation with all the electrons."}, "notes": ["Sites are numbered by element in the order of the structure's list, and are given only where an element's atoms differ by 0.05 e or more.", "A Bader charge is not an oxidation state: in a salt it's usually smaller, and in an alloy it also counts how the atoms share the space.", "Our own script averages the atoms' charges, and gives any maximum of the density on a bond between two like atoms of a non-metal or metalloid to those atoms.", "Electrons between the atoms, as in an electride, count as an atom's unless the density has a maximum there.", "The values leave out spin–orbit coupling."], "structure": {"cell": {"a": 4.428, "c": 9.841}, "sites": [["La", "2g", 0, 0.5, 0.2501], ["Pt", "1a", 0, 0, 0], ["Pt", "1b", 0.5, 0.5, 0], ["Pt", "2g", 0, 0.5, 0.6174], ["Cu", "1c", 0.5, 0.5, 0.5], ["As", "1d", 0, 0, 0.5], ["As", "2g", 0, 0.5, 0.868]], "relaxed_in": "r²SCAN", "starting_structure": "a calculated one from the Alexandria database"}, "values": {"mean_charges_e": {"La": 1.67, "Pt": -0.8, "Cu": 0.13, "As": -0.1}, "charges_of_unlike_sites_e": {"Pt1": -0.67, "Pt2": -0.67, "Pt3": -0.93}, "mean_basin_volumes_Å3": {"La": 21.0, "Pt": 21.5, "Cu": 13.1, "As": 17.3}}, "ground_state": {"method": "r²SCAN", "program": "our DFT code", "energy_above_hull_meV_per_atom": 76, "magnetic_order": "none"}, "run_times": {"this_property": ["Our DFT code, r²SCAN single point with Bader charges (10 atoms, 486 k-points): 58 s on 4 vCPUs (AMD EPYC)."]}}